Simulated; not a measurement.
{"formula": "NaIn2GaF6", "space_group": "Fm-3m", "property": "effective masses", "method": {"name": "r²SCAN without spin–orbit coupling or phonons, as the bare bands' conductivity masses, averaged over each edge's carriers at 300 K", "program": "The DFT code and BoltzTraP2 26.3.1", "known_error": "In our tests against HSE06 with spin–orbit coupling, r²SCAN's mean masses were 8% off for the electrons of 12 semiconductors and 13% off for the holes of nine, which were mostly too light."}, "notes": ["The distance to the next band is the least at one k-point, among the states within 0.1 eV of the edge.", "Spin–orbit coupling on its heavy atoms can change the masses markedly.", "The remaining notes are on the crystal's structure and ground state.", "The gap of a halide in r²SCAN is typically 25 to 35% too narrow, by our tests."], "structure": {"cell": {"a": 8.396}, "sites": [["Na", "4a", 0, 0, 0], ["In", "8c", 0.25, 0.25, 0.25], ["Ga", "4b", 0.5, 0.5, 0.5], ["F", "24e", 0.2731, 0, 0]], "relaxed_in": "r²SCAN", "starting_structure": "a calculated one from the Alexandria database"}, "values": {"electron_mass_mₑ": 0.48, "electron_density_of_states_mass_mₑ": 1.2, "effective_density_of_conduction_states_at_300_K_per_cm3": 3.1e+19, "conduction_bottom_at": "X", "distance_to_the_next_conduction_band_eV": 1.11, "hole_mass_mₑ": 2.0, "hole_density_of_states_mass_mₑ": 4.8, "effective_density_of_valence_states_at_300_K_per_cm3": 2.7e+20, "valence_top_at": "X", "distance_to_the_next_valence_band_eV": 0.04}, "ground_state": {"method": "r²SCAN", "program": "dft", "energy_above_hull_meV_per_atom": 35, "magnetic_order": "none"}, "run_times": {"this_property": ["r²SCAN single point with band energies, 3 runs (10 atoms, 4×4×4 k-mesh): from 11 s (bands at 20 k-points) to 25 s (bands at 90 k-points) on 4 vCPUs (Intel Xeon), summing to 52 s.", "r²SCAN single point with band energies, 3 runs (10 atoms, 4×4×4 k-mesh): from 6 s (bands at 181 k-points) to 12 s (bands at 320 k-points) on 16 vCPUs (Intel Xeon), summing to 29 s.", "BoltzTraP2, band interpolation and Boltzmann transport (10 atoms, 3 bands, 375 irreducible k-points): 15 s on 4 vCPUs (AMD EPYC).", "Together these used 12 vCPU-minutes."]}}